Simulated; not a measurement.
{"formula": "Mg2Ag7Sn2Sb", "space_group": "Cmmm", "property": "Mössbauer parameters", "of": {"nucleus": "119Sn"}, "method": {"name": "r²SCAN", "program": "dft", "known_error": "In our tests its isomer shifts missed 27 measured ones by 0.12 mm/s on average, and its splittings were typically a quarter off, and too large for tin(II)."}, "notes": ["The parameters are for atoms at rest. Velocities are for the γ ray of 23.87 keV. The splitting has the sign of eQVzz, for the excited level's tabulated quadrupole moment Q of −132 mb (Stone, IAEA, INDC(NDS)-0833, 2021).", "The isomer shift is against CaSnO₃ or SnO₂, from the density at the nucleus by a straight line that is fitted to the measured shifts of 27 sites. How well it ranks similar crystals hasn't been tested.", "Spin–orbit coupling is left out, which can move the gradients at and beside Sn and Sb. In our tests it moved some heavy elements' by next to nothing, and Bi's in Bi₂Se₃ by over half.", "The remaining notes are on the crystal's structure and ground state.", "r²SCAN puts grey tin, the reference for Sn, about 0.1 eV per atom too far below white tin, the metal (against the real difference in Mehl et al., arXiv:2010.07168). So a metal's formation energy can be about 0.1 eV too high for each Sn atom, as our fit to measured intermetallics also finds, with a wide scatter. That changes its energy above the hull only where elemental Sn is a competing phase."], "values": {"sites": {"Sn": {"isomer_shift_mm_per_s": 2.11, "quadrupole_splitting_mm_per_s": -0.53, "Vzz_1e21_V_per_m2": 5.83, "asymmetry": 0.75, "Vzz_axis": "along b (towards a neighbouring Mg)"}}}, "structure": {"cell": {"a": 5.919, "b": 6.248, "c": 13.116}, "sites": [["Mg", "4k", 0, 0, 0.3145], ["Ag", "2a", 0, 0, 0], ["Ag", "4h", 0.2442, 0, 0.5], ["Ag", "8m", 0.25, 0.25, 0.1624], ["Sn", "4l", 0, 0.5, 0.3148], ["Sb", "2b", 0.5, 0, 0]], "relaxed_in": "r²SCAN", "starting_structure": "a calculated one from the Alexandria database"}, "ground_state": {"method": "r²SCAN", "program": "dft", "energy_above_hull_meV_per_atom": 137, "magnetic_order": "none"}, "notes_on_the_results": {"notes": ["At Sn, a coarser mesh of k-points changes the quadrupole splitting by 0.03 mm/s.", "By Löwdin's projections, Sn's valence shell holds 1.72 s and 3.54 p electrons, of which the p orbital along the axis of Vzz holds 1.14 electrons, and the two across it 1.20 each on average. These counts move charge from anions to cations, so they compare only between sites with like neighbours, and to about 0.03 electron. In our tests an imbalance of under 0.2 electron followed the gradient poorly. In a few test crystals an s electron was worth about +3.6 mm/s of shift, and a p electron −0.4."]}, "run_times": {"this_property": ["r²SCAN single point with electric field gradients, 2 runs (12 atoms): 6 s (432 k-points) and 25 s (864 k-points) on 16 vCPUs.", "r²SCAN single point (12 atoms, 432 k-points): 31 s on 16 vCPUs (Intel Xeon).", "Together these used 17 vCPU-minutes."]}}